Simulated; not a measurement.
{"formula": "La2PdCu3As4", "space_group": "P-4m2", "property": "orbital make-up of the electronic states", "method": {"name": "r²SCAN, with Löwdin's projections of the states", "program": "our DFT code", "known_error": "In our tests on 61 crystals, our DFT code and VASP agreed within 0.05 eV on a centre and 1 point on a share nine times in ten, but another choice of orbitals often changes a share by 10 to 60% of itself, and typically moves a centre by 0.1 eV, or by 0.3 for an early metal's d and 0.7 for a metal's p."}, "notes": ["Our DFT code projects the states on free atoms' orbitals, made orthogonal by Löwdin's method, and our own script averages over energy, so counts and shares are approximate.", "A shell's centre is the mean energy of the middle 80% of its filled states, over all its element's atoms, and its marks are the means around their 10% and 90% points. Its count includes its share of the bonds, so a formally empty shell has one too.", "Energies are from the Fermi level, and states are counted down to −12 eV, or −17 for La 5d, As 4s and As 4p. A shell may have gaps between its marks, so its centre is a mean and needn't be a level. Weight in a distant band can pull a mark far out, and the centre too.", "Densities of states are of both spins, and are converged to about 5%, except beside narrow peaks and in dips. Those at the Fermi level are averaged over about 0.1 eV, so beside a steep edge they take in its tail.", "The rest of the states lies in shells that aren't named, such as most elements' outer s, or in no orbital, as between the atoms. Most metals' empty p shells aren't projected on, so their neighbours' counts and shares take in part of that weight.", "The d shell of La is wide enough to take in part of the neighbours' states, so its weight in the filled states and at the Fermi level can be too high.", "The f shell of La is empty in the free atom, so its count is mixed in from other states, and its weight in the filled states and at the Fermi level depends much on the projection."], "structure": {"cell": {"a": 4.361, "c": 9.833}, "sites": [["La", "2g", 0, 0.5, 0.2477], ["Pd", "1a", 0, 0, 0], ["Cu", "1b", 0.5, 0.5, 0], ["Cu", "2g", 0, 0.5, 0.6192], ["As", "1c", 0.5, 0.5, 0.5], ["As", "1d", 0, 0, 0.5], ["As", "2g", 0, 0.5, 0.8623]], "relaxed_in": "r²SCAN", "starting_structure": "a calculated one from the Alexandria database"}, "values": {"filled_shells": {"La 5d": {"electrons_per_atom": 2.1, "centre_eV": null, "lower_mark_eV": null, "upper_mark_eV": -0.7}, "La 4f": {"electrons_per_atom": 0.2, "centre_eV": -1.86, "lower_mark_eV": -5.2, "upper_mark_eV": -0.2}, "Pd 4d": {"electrons_per_atom": 9.3, "centre_eV": -3.17, "lower_mark_eV": -4.9, "upper_mark_eV": -1.2}, "Cu 3d": {"electrons_per_atom": 9.7, "centre_eV": -3.48, "lower_mark_eV": -4.7, "upper_mark_eV": -2.2}, "As 4s": {"electrons_per_atom": 1.6, "centre_eV": -11.43, "lower_mark_eV": -12.7, "upper_mark_eV": -5.6}, "As 4p": {"electrons_per_atom": 3.8, "centre_eV": -3.74, "lower_mark_eV": -6.1, "upper_mark_eV": -0.9}}, "states_at_the_fermi_level_per_eV_per_atom": 0.28, "mean_states_per_eV_per_atom_in_ranges_from_the_fermi_level": {"−1.5 to 0 eV": 0.49, "−0.3 to 0 eV": 0.38, "0 to 0.3 eV": 0.21, "0 to 1.5 eV": 0.32}, "shares_at_the_fermi_level_percent": {"As 4p": 48, "La 5d": 15, "Cu 3d": 13, "Pd 4d": 9, "La 4f": 7, "As 4s": 3, "the rest": 6}, "states_at_the_fermi_level_per_eV_per_atom_of_its_element": {"La 5d": 0.21, "La 4f": 0.094, "Pd 4d": 0.25, "Cu 3d": 0.12, "As 4s": 0.024, "As 4p": 0.34}}, "ground_state": {"method": "r²SCAN", "program": "our DFT code", "energy_above_hull_meV_per_atom": 35, "magnetic_order": "none"}, "notes_on_the_results": {"notes": ["Part of La 5d lies far down, among the s bands, which pull its lower mark down to −9.4 eV, and can pull its centre too, which comes out at −3.21 eV, so neither is given as a value.", "Within 1.5 eV of the Fermi level the density of states, per eV and atom and averaged over about 0.1 eV, is highest (0.95) at the upper end of that range. Within 1.5 eV of the Fermi level it is lowest (0.13) at +0.60 eV."]}, "run_times": {"this_property": ["Our DFT code, r²SCAN single point with density of states (10 atoms, 256 k-points, 1,575-point k-mesh for the density of states): 38 s on 16 vCPUs (AMD EPYC)."]}}